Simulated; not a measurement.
{"formula": "Rh3Se8", "space_group": "R-3", "property": "relaxed structure and formation energy", "method": {"name": "r²SCAN", "program": "dft", "known_error": "On compounds other than oxides and halides in our tests, it missed measured formation enthalpies by 0.06 eV per atom and volumes by 1.6% on average. Its competing phases and elements may have used any of our builds. Put on one zero, their energies agreed within 0.13 meV per atom in nine of ten, but about one magnetic run in fifty ended in another state."}, "notes": ["A learned potential took the relaxation's first steps, and DFT finished it. No distortion of lower symmetry was looked for, except any that an order of spins or orbitals brings, so the crystal may be unstable against one.", "The hull is built from a list of measured and predicted phases of these elements, in the same method. Most of those were relaxed by a learned potential and then loosely by DFT, which in a few left the potential's cell as it was.", "In our tests the cohesive energies of 22 transition metals missed by 0.4 eV per atom on average, and a compound carries its elements' errors in proportion.", "The states at the Fermi level are averaged over about 0.1 eV.", "A label such as Se1 counts that element's sites, in the structure's order.", "The formation energy is relative to fcc Rh and trigonal Se."], "caution": "Some of these results are doubtful; see the notes after them.", "values": {"formation_energy_eV_per_atom": -0.457, "energy_above_hull_meV_per_atom": 0, "cohesive_energy_eV_per_atom": 3.78, "band_gap_eV": 0.0, "states_at_fermi_level_per_eV_per_atom": 0.27, "unenhanced_sommerfeld_coefficient_mJ_per_K2_per_mol_of_atoms": 0.64, "density_g_per_cm3": 7.16, "volume_Å3_per_atom": 19.83, "magnetic_order": "none", "dimensions_of_bonding": 3, "is_polar": false, "nearest_neighbours_Å": {"Se–Se": 2.41, "Rh–Se": 2.5}, "neighbours": {"Rh": "6 Se (2 at 2.50, 2 at 2.51 and 2 at 2.52 Å) [RhSe₆ octahedron, angles 84 to 96°]", "Se1": "1 Se at 2.48 Å and 3 Rh at 2.52 Å", "Se2": "1 Se at 2.41 Å and 2 Rh at 2.50 and 2.51 Å"}, "lowest_mixture_of_other_formulas": [{"formula": "RhSe2", "space_group": "Pnma", "share_of_atoms": 0.818, "formation_energy_eV_per_atom": -0.517, "structure_is_from": "the Materials Project"}, {"formula": "Se", "share_of_atoms": 0.182}], "energy_above_that_mixture_meV_per_atom": -34}, "measured": ["Measured at an unlisted temperature: a = 8.489 Å and c = 10.199 Å (Hohnke and Parthé, Zeitschrift für Kristallographie 127, 164, 1968; COD 9008145). The relaxed volume is 2.8% larger. In the measured cell, the relaxed fractional coordinates put every atom within 0.04 Å of its measured place.", "Measured: volume 19.54 Å³/atom (diffraction).", "Measured: volume 19.29 Å³/atom (diffraction)."], "structure": {"cell": {"a": 8.569, "c": 10.288}, "sites": [["Rh", "9d", 0.5, 0, 0.5], ["Se", "6c", 0, 0, 0.1204], ["Se", "18f", 0.0142, 0.2588, 0.373]], "relaxed_in": "r²SCAN", "before_relaxation": {"source": "a measured one from the Crystallography Open Database", "space_group": "R-3", "cell": {"a": 8.489, "c": 10.199}, "sites": [["Rh", "9d", 0.5, 0, 0.5], ["Se", "6c", 0, 0, 0.1184], ["Se", "18f", 0.0128, 0.2545, 0.3749]]}}, "notes_on_the_results": {"notes": ["Through its 6 Se, Rh shares corners with 8 Rh (Rh–Se–Rh 115 to 117°).", "Another structure of this formula, one from the Materials Project in space group P2_1/c, lies 4 meV per atom above the crystal, which counts as a tie, and has nearly the same volume.", "The relaxed crystal is itself among the listed phases, one from the Materials Project, and the Materials Project or the COD lists a sample in its space group.", "No lower state came from starting with parallel spins. The first, coarse run had moments, which died in the relaxation."]}, "run_times": {"relaxation_and_ground_state": ["r²SCAN single point, 4 runs (11 atoms): from 9 s (160 k-points, light settings) to 18 s (160 k-points, spin-polarised, light settings) on 4 vCPUs (AMD EPYC), summing to 56 s.", "r²SCAN single point (11 atoms, 432 k-points): 9 s on 16 vCPUs (AMD EPYC).", "r²SCAN relaxation, 2 runs (11 atoms, 196 k-points, spin-polarised, 5 steps): 13 to 15 s each on 16 vCPUs (AMD EPYC).", "r²SCAN single point with band energies (11 atoms, 250 k-points, bands at 178 k-points): 13 s on 16 vCPUs (AMD EPYC).", "Together these used 17 vCPU-minutes."]}}